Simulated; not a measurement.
{"formula": "GaSb", "space_group": "R-3m", "property": "band gap under pressure", "method": {"name": "r²SCAN+rVV10, from cells of slightly less and more volume with the shape and atoms relaxed, at 0 K", "program": "dft", "known_error": "In our tests of r²SCAN on nine mostly stiff crystals without moments, the gap's dE/d ln V was on average 1.0 eV from the measured one and its dE/dP 7 meV per GPa, though a soft crystal's error per GPa can be many times that."}, "notes": ["The remaining notes are on the crystal's structure and ground state.", "With spin–orbit coupling a gap in r²SCAN+rVV10 is usually too narrow, so it needn't be nearer the real one than the gap without."], "caution": "Some of these results are doubtful; see the notes after them.", "values": {"gap_slope_with_pressure_meV_per_GPa": -0.1, "gap_slope_with_log_volume_eV": 0.01, "least_direct_gap_slope_with_log_volume_eV": -7.02, "hydrostatic_bulk_modulus_GPa": 53.7}, "measured": ["Measured on GaSb (F-43m): bulk modulus 56.14 GPa (298 K, isothermal).", "Measured on GaSb (phase not stated): bulk modulus 56.4 GPa (298 K, cubic, from single-crystal elastic constants).", "Measured on GaSb (F-43m): pressure slope of the gap 147 meV/GPa.", "Measured on GaSb (F-43m): pressure slope of the gap 140 meV/GPa (direct)."], "structure": {"cell": {"a": 4.325, "c": 21.233}, "sites": [["Ga", "6c", 0, 0, 0.0577], ["Sb", "6c", 0, 0, 0.4335]], "relaxed_in": "r²SCAN+rVV10", "starting_structure": "a calculated one from the Alexandria database"}, "ground_state": {"method": "r²SCAN+rVV10", "program": "dft", "energy_above_hull_meV_per_atom": 84, "band_gap_eV": 0.24, "band_gap_with_spin_orbit_eV": 0.0, "magnetic_order": "none"}, "notes_on_the_results": {"notes": ["With 1% less and more volume (steps of 0.01 in ln V), and the shape and atoms relaxed, the pressure changes by +0.55 and −0.52 GPa, which is a bulk modulus of 53.7 GPa. Each 1% of volume changes a by 0.35% and c by 0.31%.", "The r²SCAN+rVV10 gap changes by 0 meV when squeezed and by 0 meV when stretched, so dE/d ln V is 0.01 eV and dE/dP is −0.1 meV per GPa.", "The least direct gap changes by +70 meV when squeezed and by −70 meV when stretched, so its dE/d ln V is −7.02 eV and its dE/dP is 130.8 meV per GPa.", "A slope of under 1 eV in the volume is within the method's error, so even its sign is unsure.", "Spin–orbit coupling closes the gap in r²SCAN+rVV10, so these values, which leave it out, may be far off.", "The remaining notes are on the crystal's structure and ground state.", "The crystal lies 84 meV per atom above another structure of this formula, one from the Materials Project in space group F-43m.", "In r²SCAN+rVV10, a gap as narrow as this crystal's is often half the real one, or less."]}, "run_times": {"this_property": ["r²SCAN+rVV10 relaxation in a fixed cell, 5 runs (4 atoms, 392 k-points): from 10 s (1 step) to 16 s (4 steps) on 4 vCPUs (Intel Xeon), summing to 65 s.", "r²SCAN+rVV10 single point with band energies, 3 runs (4 atoms, 196 k-points): from 12 s (bands at 99 k-points) to 15 s (bands at 152 k-points) on 4 vCPUs (Intel Xeon), summing to 42 s.", "Together these used 7.1 vCPU-minutes."]}}